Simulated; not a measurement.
{"formula": "CaTa2O6", "space_group": "C2/m", "property": "infrared spectrum", "method": {"name": "r²SCAN, from the harmonic vibrations at Γ and the Born charges", "program": "dft", "known_error": "In our tests of r²SCAN on 200 measured infrared and Raman lines of 41 crystals, half of the frequencies were within 1.6% and nine in ten within 7%, soft ones worst, but no intensity was compared with a measurement."}, "notes": ["By symmetry, the optical modes are 8Ag + 4Bg, seen in Raman spectra alone; and 4Au + 8Bu, seen in infrared spectra alone.", "Only a few kinds of bond are examined in naming a mode's motion, so it may also stretch others.", "The lines are at their harmonic, transverse frequencies. Stability away from Γ wasn't calculated. Intensities are areas, averaged over directions and for a mole of the formula as it's written. A relative one has the largest as 100, and is null where symmetry forbids the line. Brackets give the direction of the field that is absorbed. Only the main shares of the kinetic energy are given.", "The values leave out spin–orbit coupling.", "The remaining notes are on the crystal's structure and ground state.", "In a wide-gap oxide of Ti, V, Nb, Ta, Mo or W, the gap in r²SCAN is typically 0 to 15% below the measured edge of absorption, by our tests."], "caution": "Some of these results are doubtful; see the notes after them.", "values": {"infrared_active_lines": 12, "strongest_line_cm-1": 559, "its_intensity_km_per_mol": 2355, "total_intensity_km_per_mol": 8886, "highest_polar_longitudinal_frequency_cm-1": 890, "lines": [{"frequency_cm-1": 118, "symmetry": "Bg", "relative_intensity": null, "raman_active": true, "kinetic_energy": "Ta 96%"}, {"frequency_cm-1": 135, "symmetry": "Ag", "relative_intensity": null, "raman_active": true, "kinetic_energy": "Ta 84%, O 16%"}, {"frequency_cm-1": 141, "symmetry": "Au (∥ b)", "relative_intensity": 0, "raman_active": false, "kinetic_energy": "Ca 75%"}, {"frequency_cm-1": 162, "symmetry": "Bu (⊥ b)", "relative_intensity": 8, "raman_active": false, "kinetic_energy": "Ca 72%, O 22%"}, {"frequency_cm-1": 186, "symmetry": "Ag", "relative_intensity": null, "raman_active": true, "kinetic_energy": "Ta 81%, O 19%"}, {"frequency_cm-1": 207, "symmetry": "Bg", "relative_intensity": null, "raman_active": true, "kinetic_energy": "O 99%"}, {"frequency_cm-1": 217, "symmetry": "Bu (⊥ b)", "relative_intensity": 30, "raman_active": false, "kinetic_energy": "O 72%, Ca 27%"}, {"frequency_cm-1": 238, "symmetry": "Bu (⊥ b)", "relative_intensity": 10, "raman_active": false, "kinetic_energy": "Ca 73%, O 20%"}, {"frequency_cm-1": 262, "symmetry": "Au (∥ b)", "relative_intensity": 34, "raman_active": false, "kinetic_energy": "O 85%"}, {"frequency_cm-1": 268, "symmetry": "Ag", "relative_intensity": null, "raman_active": true, "kinetic_energy": "O 89%"}, {"frequency_cm-1": 289, "symmetry": "Bu (⊥ b)", "relative_intensity": 27, "raman_active": false, "kinetic_energy": "O 81%"}, {"frequency_cm-1": 303, "symmetry": "Ag", "relative_intensity": null, "raman_active": true, "kinetic_energy": "O 90%"}, {"frequency_cm-1": 305, "symmetry": "Au (∥ b)", "relative_intensity": 15, "raman_active": false, "kinetic_energy": "O 89%"}, {"frequency_cm-1": 307, "symmetry": "Bg", "relative_intensity": null, "raman_active": true, "kinetic_energy": "O 99%"}, {"frequency_cm-1": 394, "symmetry": "Bu (⊥ b)", "relative_intensity": 7, "raman_active": false, "kinetic_energy": "O 94%"}, {"frequency_cm-1": 476, "symmetry": "Ag", "relative_intensity": null, "raman_active": true, "kinetic_energy": "O 99%"}, {"frequency_cm-1": 482, "symmetry": "Bu (⊥ b)", "relative_intensity": 37, "raman_active": false, "kinetic_energy": "O 82%, Ta 16%"}, {"frequency_cm-1": 504, "symmetry": "Ag", "relative_intensity": null, "raman_active": true, "kinetic_energy": "O 98%"}, {"frequency_cm-1": 559, "symmetry": "Au (∥ b)", "relative_intensity": 100, "raman_active": false, "kinetic_energy": "O 96%", "motion": "stretches Ta–O"}, {"frequency_cm-1": 697, "symmetry": "Bu (⊥ b)", "relative_intensity": 81, "raman_active": false, "kinetic_energy": "O 93%", "motion": "stretches Ta–O"}, {"frequency_cm-1": 711, "symmetry": "Bg", "relative_intensity": null, "raman_active": true, "kinetic_energy": "O 99%", "motion": "stretches Ta–O"}, {"frequency_cm-1": 738, "symmetry": "Ag", "relative_intensity": null, "raman_active": true, "kinetic_energy": "O 93%", "motion": "stretches Ta–O"}, {"frequency_cm-1": 817, "symmetry": "Bu (⊥ b)", "relative_intensity": 28, "raman_active": false, "kinetic_energy": "O 97%", "motion": "stretches Ta–O"}, {"frequency_cm-1": 863, "symmetry": "Ag", "relative_intensity": null, "raman_active": true, "kinetic_energy": "O 95%", "motion": "stretches Ta–O"}]}, "structure": {"cell": {"a": 9.976, "b": 3.817, "c": 7.241, "beta": 116.1}, "sites": [["Ca", "2a", 0, 0, 0], ["Ta", "4i", 0.1785, 0, 0.626], ["O", "4i", 0.0158, 0, 0.6862], ["O", "4i", 0.2995, 0, 0.4336], ["O", "4i", 0.3369, 0, 0.8786]], "relaxed_in": "r²SCAN", "starting_structure": "a calculated one from the Alexandria database"}, "ground_state": {"method": "r²SCAN", "program": "dft", "energy_above_hull_meV_per_atom": 46, "magnetic_order": "none"}, "notes_on_the_results": {"notes": ["The second strongest line, at 697 cm⁻¹, is 81% as strong as the strongest, so a small error could make them change places.", "The Born charges, as means over directions and each element's atoms, are 2.72 for Ca, 5.43 for Ta and −2.26 for O. A line's dipole needn't follow from the mean Born charges, since their principal values run from 4.07 to 6.25 for Ta and from −4.59 to −0.91 for O.", "The remaining notes are on the crystal's structure and ground state.", "The crystal lies 46 meV per atom above another structure of this formula, a measured one (COD 9012587) in space group Pnma."]}, "run_times": {"this_property": ["r²SCAN DFPT Γ-point phonons, permittivity and Born charges with their ground state (9 atoms, 72 k-points, further k-points of its own for the field's response): 14 s on 16 vCPUs (AMD EPYC)."]}}